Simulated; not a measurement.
{"material": "amorphous Sb₂₀Si₁₃Te₃₅Se₃₂", "nominal_atomic_percent": {"Sb": 20.0, "Se": 32.0, "Si": 13.0, "Te": 35.0}, "how_its_cells_were_made": "A learned potential (a NEP) cooled 6 melts of about 100 atoms (starting temperature 1200 K) at 0.7 K/ps, under 0.3 GPa, and another, PET-MAD, annealed them. VASP, in r²SCAN+rVV10 without spin, then relaxed each glass's atoms and volume at 0 K. The melts were cooled under a load, which was chosen to bring six trial glasses near their measured densities. So fast a quench leaves more disorder than a real glass has, and the composition may really crystallise or unmix.", "cell": "Number 5 of 6. One cell's values scatter about the glass's.", "atoms_in_the_cell": {"Sb": 20, "Se": 32, "Si": 13, "Te": 35}, "structure": {"method": "A learned potential's quench, last relaxed in r²SCAN+rVV10 by our DFT code.", "cubic_cell_side_angstrom": 14.919, "positions_angstrom": {"Sb": [[14.04, 13.82, 6.48], [6.23, 6.72, 2.54], [11.26, 2.26, 12.59], [3.28, 3.48, 12.13], [9.91, 6.2, 5.33], [6.8, 13.04, 0.06], [2.6, 12.94, 12.8], [2.76, 12.59, 4.19], [14.76, 2.17, 13.76], [1.1, 10.18, 10.33], [0.19, 7.06, 3.37], [1.31, 1.6, 4.11], [10.8, 0.01, 8.56], [12.22, 8.53, 10.89], [6.68, 0.56, 9.99], [6.71, 13.87, 3.95], [3.09, 14.84, 7.62], [12.7, 9.19, 1.25], [0.2, 6.69, 8.23], [7.41, 6.81, 12.79]], "Se": [[4.47, 7.99, 4.02], [7.7, 2.86, 10.59], [8.65, 9.95, 10.1], [10.77, 10.77, 0.42], [14.5, 11.46, 0.86], [10.13, 4.8, 3.17], [13.85, 8.42, 13.94], [5.27, 2.43, 13.56], [11.35, 3.16, 0.21], [1.6, 10.17, 3.89], [4.19, 2.23, 9.12], [10.86, 3.73, 8.75], [1.94, 7.44, 1.35], [11.98, 0.51, 6.29], [8.24, 6.03, 8.87], [14.5, 11.59, 12.04], [10.33, 12.42, 7.83], [6.1, 8.71, 7.39], [9.65, 1.2, 3.09], [13.37, 3.56, 12.0], [6.5, 12.16, 8.46], [8.27, 8.97, 2.68], [8.78, 14.67, 14.52], [5.07, 9.08, 10.7], [12.06, 14.43, 1.25], [4.9, 5.64, 9.47], [10.83, 7.21, 0.55], [7.64, 9.08, 14.11], [11.6, 7.5, 8.55], [13.03, 2.43, 3.5], [7.89, 4.99, 14.64], [13.02, 5.77, 5.23]], "Si": [[0.08, 10.38, 13.93], [4.56, 7.8, 8.84], [9.42, 8.92, 0.61], [5.66, 4.43, 14.57], [3.52, 4.21, 8.3], [9.78, 14.36, 1.62], [6.56, 9.99, 9.21], [8.66, 12.11, 9.32], [12.41, 4.67, 3.38], [11.59, 1.67, 1.89], [10.42, 5.84, 9.57], [3.03, 8.99, 2.56], [8.54, 3.76, 8.67]], "Te": [[2.05, 1.4, 1.25], [4.6, 6.43, 13.52], [5.42, 0.17, 1.61], [0.64, 1.27, 7.28], [2.62, 9.99, 13.51], [8.86, 13.85, 11.11], [5.42, 11.38, 3.96], [14.86, 14.03, 3.78], [2.41, 8.43, 7.69], [4.73, 4.16, 2.03], [13.81, 5.51, 1.46], [7.11, 6.08, 5.15], [7.51, 0.33, 7.29], [2.91, 12.47, 10.0], [1.57, 4.41, 14.19], [10.7, 6.25, 12.03], [7.47, 3.0, 6.49], [7.09, 2.62, 2.46], [2.79, 13.63, 1.12], [13.26, 14.87, 10.04], [12.95, 11.48, 4.58], [10.18, 8.88, 4.39], [1.21, 4.32, 9.3], [1.06, 4.97, 5.32], [2.14, 12.14, 6.87], [3.75, 4.37, 5.81], [8.86, 12.36, 2.78], [3.87, 0.59, 4.88], [1.7, 1.08, 11.89], [14.73, 7.22, 11.02], [4.3, 10.56, 1.01], [12.5, 14.6, 12.69], [13.47, 9.48, 6.34], [13.59, 10.76, 8.81], [5.45, 13.11, 12.49]]}}, "density": {"method": "The volume that VASP's r²SCAN+rVV10 gave after the learned potential's quench.", "known_error": "It was about 4% under the measured density in 32 chalcogenide glasses and films.", "g_per_cm3": 4.9}, "thermal_conductivity": {"method": "Calculated by the harmonic theory of Allen and Feldman, in r²SCAN+rVV10 without spin, by our plane-wave PAW DFT code. That relaxed the cell's atoms again at its volume, to 0.003 eV/Å, and found its force constants by perturbation theory, at 300 eV and Γ. They were interpolated to 4×4×4 wavevectors. The long-ranged forces of the Born charges are left out in this cell, where the filled and empty levels at that k-point, which may be a defect's, lie within 0.5 eV, and the levels there are smeared by 0.05 eV. A mode's diffusivity sums its couplings to the others by the heat flux, and we gave that sum's delta function a Gaussian's standard deviation of 0.33 meV, which is four spacings of the lower half of the modes. The modes have Bose–Einstein statistics, and the structure is frozen at every temperature. Anharmonicity, the long free paths of sound waves, any electrons' heat and a film's interfaces are left out.", "known_error": "It usually reads low, and it failed its check on changes. For about 35 chalcogenide glasses and films at room temperature, it gave a median of about 0.75 of the measured value, and 0.6 to 1.15 for eight in ten. Most bulk selenides read about 0.7, as did Ge₂Sb₂Te₅, the best-measured film, while one laboratory's films and two Te-rich glasses mostly read high. It followed the changes among bulk Ge–Ga–Se glasses, but among like tellurides it did worse than assuming none. Other temperatures are unchecked, and many such glasses soften or crystallise below 600 K.", "at_300_k_w_per_m_k": 0.125, "along_x_y_and_z_at_300_k_w_per_m_k": [0.139, 0.134, 0.101], "by_temperature_w_per_m_k": {"100 K": 0.116, "150 K": 0.121, "200 K": 0.123, "250 K": 0.124, "300 K": 0.125, "400 K": 0.125, "500 K": 0.126, "600 K": 0.126}}, "run_times": ["r²SCAN+rVV10 relaxation, perturbation theory and Allen–Feldman sums in our DFT code (100 atoms): 1,022 s on 16 vCPUs (AMD EPYC)."]}